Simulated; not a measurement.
{"formula": "Y6AuIn5", "space_group": "Cmmm", "property": "Mössbauer parameters", "of": {"nucleus": "197Au"}, "method": {"name": "r²SCAN", "program": "dft", "known_error": "Those of linear gold(I) were 11 to 38% too small, and those of square-planar gold(III) up to 1.9 mm/s off, most of all where the measured one is near zero."}, "notes": ["Spin–orbit coupling is left out, which can move the gradients at and beside Au and In. In our tests it moved some heavy elements' by next to nothing, and Bi's in Bi₂Se₃ by over half.", "Where the asymmetry is near 1, the signs and Vzz's axis say little.", "The line was fitted to shifts from −1.47 to +2.45 mm/s, so one outside that range may be further off."], "values": {"sites": {"Au": {"isomer_shift_mm_per_s": null, "quadrupole_splitting_mm_per_s": 0.25, "Vzz_1e21_V_per_m2": 2.12, "asymmetry": 0.91, "Vzz_axis": "along c"}}}, "structure": {"cell": {"a": 5.259, "b": 15.793, "c": 7.51}, "sites": [["Y", "4k", 0, 0, 0.2416], ["Y", "8n", 0, 0.3377, 0.2463], ["Au", "2b", 0.5, 0, 0], ["In", "2c", 0.5, 0, 0.5], ["In", "4i", 0, 0.1678, 0], ["In", "4j", 0, 0.1685, 0.5]], "relaxed_in": "r²SCAN", "starting_structure": "a calculated one from the Alexandria database"}, "ground_state": {"method": "r²SCAN", "program": "dft", "energy_above_hull_meV_per_atom": 43, "magnetic_order": "none"}, "notes_on_the_results": {"notes": ["The parameters are for atoms at rest. Velocities are for the γ ray of 77.3 keV. The splitting has the sign of eQVzz, for the ground level's tabulated quadrupole moment Q of +547 mb (Stone, IAEA, INDC(NDS)-0833, 2021).", "At Au the isomer shift comes out as +4.70 mm/s.", "At Au, a coarser mesh of k-points changes the quadrupole splitting by 0.01 mm/s.", "By Löwdin's projections in the DFT code, Au's d orbitals hold 9.62 electrons, and dxy + dx²−y² − (dxz + dyz)/2 − dz² is −0.01, with z along the axis of Vzz. These counts move charge from anions to cations, so they compare only between sites with like neighbours, and to about 0.03 electron. A positive imbalance makes Vzz more positive, but uneven p orbitals, which aren't counted, often outweigh it.", "The isomer shift is against a source in Pt, from the density at the nucleus by a straight line that is fitted to the measured shifts of 12 sites. It misses those by nearly a fifth of their range, so the shift isn't given as a value."]}, "run_times": {"this_property": ["r²SCAN single point with electric field gradients (12 atoms, 576 k-points): 36 s on 4 vCPUs (Intel Xeon).", "r²SCAN single point with electric field gradients on a coarser k-mesh as a check (12 atoms, 320 k-points): 75 s on 4 vCPUs (Intel Xeon).", "r²SCAN single point (12 atoms, 320 k-points): 16 s on 16 vCPUs (AMD EPYC).", "Together these used 12 vCPU-minutes."]}}